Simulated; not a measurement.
{"formula": "BaV2TeO8", "space_group": "P2_1/c", "property": "point defect", "of": {"defect": "V on Te's site"}, "method": {"name": "DD-RSH-CAM supercell at one k-point, with the atoms held where r²SCAN left them after a search in PBEsol, and corrected for its size", "program": "Our DFT code for the hybrid's energies, with VASP 6.6.1 for the search and the defect's orbitals, our DFT code for the band gap and the permittivities, and pydefect 0.10.1 for the correction", "known_error": "This sort of defect wasn't checked systematically, but donors' levels deeper than 0.1 eV were 0.4 eV from measured ones on average, and anion vacancies' 0.2 eV. Those checks against measurement, and any on this hybrid's levels in the notes, took its energies from VASP, and weren't repeated with our DFT code's, which are used here."}, "notes": ["Charges from +1 to −1 were calculated, in a supercell of 96 atoms whose images lie 11.2 Å apart. There, at one mean-value k-point, away from Γ, VASP relaxed twelve defect structures with PBEsol, and then, with r²SCAN, the best at each charge that the defect held. A relaxation stops, often at its first step in the second functional, once it is predicted to gain under 4 meV more in the first or 8 meV in the second, and that gain is counted. One that runs out of steps may have up to 50 meV left. The size correction (after Kumagai and Oba) uses a static permittivity of 8 to 21 by axis.", "Where V has a partly filled d or f shell, its levels are less sure, since its structures and spins come from semilocal functionals, and a hybrid too can misplace such a shell.", "Only the nearest neighbours are listed, so longer bonds may be left out.", "The remaining notes are on the crystal's structure and ground state.", "In our tests on thirteen oxides of pentavalent V, the gap in r²SCAN was from 13% narrower than the measured one to 30% wider, and more often wider."], "caution": "Some of these results are doubtful; see the notes after them.", "structure": {"cell": {"a": 9.675, "b": 5.625, "c": 14.302, "beta": 111.8}, "sites": [["Ba", "4e", 0.2533, 0.1867, 0.161], ["V", "4e", 0.0185, 0.1508, 0.3649], ["V", "4e", 0.494, 0.1595, 0.4124], ["Te", "4e", 0.2161, 0.6666, 0.4079], ["O", "4e", 0.0674, 0.1277, 0.2662], ["O", "4e", 0.0749, 0.6202, 0.937], ["O", "4e", 0.1043, 0.0994, 0.941], ["O", "4e", 0.1638, 0.6712, 0.1733], ["O", "4e", 0.3457, 0.6126, 0.5439], ["O", "4e", 0.3626, 0.1372, 0.8595], ["O", "4e", 0.3737, 0.543, 0.9543], ["O", "4e", 0.487, -0.0103, 0.6807]], "relaxed_in": "r²SCAN", "starting_structure": "a measured one from the Crystallography Open Database"}, "values": {"host_band_gap_eV": 5.25, "stable_charges": [1, 0, -1], "transition_levels": [{"charges": "+1/0", "above_valence_band_eV": 1.25, "below_conduction_band_eV": 4.0}, {"charges": "0/-1", "above_valence_band_eV": 2.51, "below_conduction_band_eV": 2.74}]}, "ground_state": {"method": "r²SCAN", "program": "our DFT code", "energy_above_hull_meV_per_atom": 3, "magnetic_order": "none"}, "notes_on_the_results": {"notes": ["VASP then ran DD-RSH-CAM on three of the defect's structures and on the perfect cell, with the atoms held. Those are the states that were stable in r²SCAN or might become so, with any other spin that lay lowest in PBEsol but that neither of the two could hold, and the hybrid hasn't tested any other charge. The valence-band top is the perfect cell's highest level, moved by r²SCAN's step from its k-point to the true top, and the gap of 5.2 eV is DD-RSH-CAM's by our DFT code. These values leave out spin–orbit coupling, which hardly changes the ground state's gap. DD-RSH-CAM's share of exact exchange falls from 100% at short range to 25% at long range, which is the inverse of the crystal's electronic permittivity, and is half way between at 0.4 Å. Where a band edge is made of d levels whose shell isn't full, DD-RSH-CAM's gap can be far too wide: by 1 to 3 eV in the monoxides from MnO to NiO (Liu et al., 2020, J. Phys.: Condens. Matter 32, 015502). In our tests it is 0.7 eV too wide in TiO₂, whose shell is empty, and in LiCoO₂, whose cobalt has no moment, it is 6.5 eV where HSE06 gives 4.2. Our DFT code then ran each of VASP's DD-RSH-CAM supercells again, with its own PAW files, starting from VASP's spins, and sought no other spin. The hybrid's energies and forces, the potentials for its size corrections and the perfect cell's levels are all our DFT code's. VASP's runs give only the shapes and heights of the defect's orbitals, which decide whether a state counts, and the atoms' shares of the spin.", "As the Fermi level rises through the gap, the defect's charge goes from +1 to 0, then −1. (+1/0) lies 1.25 eV above the valence-band top and 4.00 eV below the conduction-band bottom. (0/−1) lies 2.51 eV above the valence-band top and 2.74 eV below the conduction-band bottom.", "At a charge of +1, it has 5 O at 1.70 to 1.93 Å, where Te had 4 O at 1.91 to 2.16 Å, and lies 0.6 Å off the site. At a charge of 0, with one unpaired electron and 86% of the atoms' spin on one V, it has 5 O at 1.76 to 1.99 Å, where Te had 4 O at 1.91 to 2.16 Å, and lies 0.5 Å off the site. At a charge of −1, with two unpaired electrons and 84% of the atoms' spin on two V, it has 5 O at 1.81 to 2.04 Å, where Te had 4 O at 1.91 to 2.16 Å, and lies 0.5 Å off the site.", "At a charge of −1, DD-RSH-CAM leaves a force of 5.9 eV/Å, net of any in the perfect cell, on an atom, so that state might gain up to some tenths of an eV by relaxing."]}, "run_times": {"this_property": ["Our DFT code, r²SCAN DFPT permittivity and Born charges with their ground state (48 atoms, 24 k-points, further k-points of its own for the field's response): 51 s on 16 vCPUs (AMD EPYC).", "Our DFT code, RPA@r²SCAN dielectric matrix at one q-point with its ground state (48 atoms, 2 k-points, 3,015 empty bands, 100 eV screening cutoff): 6.1 min on 16 vCPUs (AMD EPYC).", "Our DFT code, DD-RSH-CAM single point (48 atoms, 12 k-points): 4.1 min on 32 vCPUs (AMD EPYC).", "Our DFT code, DD-RSH-CAM's screened stand-in single point with band energies (48 atoms, 12 k-points, bands at 1 k-point): 5.5 min on 32 vCPUs (AMD EPYC).", "Our DFT code, r²SCAN single point (48 atoms, 12 k-points): 24 s on 4 vCPUs (AMD EPYC).", "Our DFT code, HSE06 single point with band energies (48 atoms, 12 k-points, bands at 1 k-point): 4.2 min on 32 vCPUs (AMD EPYC).", "Our DFT code, r²SCAN single point with band energies (48 atoms, 30 k-points, bands at 4 k-points): 15 s on 16 vCPUs (AMD EPYC).", "Our DFT code, r²SCAN DFPT Γ-point phonons, permittivity and Born charges with their ground state (48 atoms, 24 k-points, further k-points of its own for the field's response): 4.9 min on 16 vCPUs (AMD EPYC).", "pydefect, finite-size charge corrections, 15 runs: 2 to 3 s each on 4 vCPUs, summing to 36 s.", "Our DFT code, DD-RSH-CAM single point of a supercell, 4 runs (96 atoms, 1 k-point): from 7.4 min to 24 min (spin-polarised) on 4 vCPUs (Intel Xeon), summing to 61 min.", "Its runs, timed or not, include those on the perfect crystal, and the semilocal search for the defect's structures."]}}